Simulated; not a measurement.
{"formula": "Eu2AuGe3", "space_group": "Fmmm", "property": "plasma frequency and Fermi velocity", "method": {"name": "r²SCAN", "program": "The DFT code and BoltzTraP2 26.3.1", "known_error": "In our tests on 28 metals, its plasma frequencies missed the measured ones by 13% in the median and were mostly too high, most of all in the magnets Fe and FeSn, at 1.7 and 2.6 times the measured."}, "notes": ["BoltzTraP2 interpolated the bands from 6673 irreducible k-points. The sums over the Fermi surface are at 300 K, without spin–orbit coupling. The plasma frequency is Drude's, unscreened. All electrons are taken to have one mean free path λ, which isn't calculated. Correlations that make electrons heavier are left out.", "These are the figures of the magnetic order that is given, and can change much with that order.", "The remaining notes are on the crystal's structure and ground state.", "r²SCAN puts Eu's filled 4f levels too high, which narrows the gap of a compound of divalent Eu or closes it, and its volume can be 5% too small.", "r²SCAN can choose the wrong magnetic order in a metal."], "caution": "The crystal's structure or ground state is in some doubt; see the notes after the results.", "structure": {"cell": {"a": 8.589, "b": 8.865, "c": 14.85}, "sites": [["Eu", "8f", 0.25, 0.25, 0.25], ["Eu", "8h", 0, 0.2466, 0], ["Au", "8i", 0, 0, 0.3335], ["Ge", "8i", 0, 0, 0.1648], ["Ge", "16n", 0.2483, 0, 0.0824]], "relaxed_in": "r²SCAN", "starting_structure": "a measured one from the Crystallography Open Database"}, "values": {"plasma_frequency_eV": 1.92, "rms_fermi_velocity_1e5_m_per_s": 2.87, "resistivity_times_mean_free_path_1e-16_ohm_m2": 42.6, "lowest_plasma_frequency_eV": 1.45, "highest_plasma_frequency_eV": 2.26, "resistivity_times_mean_free_path_along_best_axis_1e-16_ohm_m2": 33.3, "resistivity_times_mean_free_path_along_worst_axis_1e-16_ohm_m2": 71.5, "spin_polarisation_of_current_percent": 21}, "ground_state": {"method": "r²SCAN", "program": "dft", "energy_above_hull_meV_per_atom": 0, "magnetic_order": "ferromagnetic", "kind_of_order_is_decided_in_this_method": false}, "notes_on_the_results": {"notes": ["The plasma frequency is 2.26 eV along a, 1.98 along c and 1.45 along b, with a root mean square of 1.92.", "The resistivity times λ is 33.3 × 10⁻¹⁶ Ω m² along a, 37.8 along c and 71.5 along b, with a harmonic mean of 42.6.", "The mean plasma frequency is 1.50 eV for the majority spin and 1.21 eV for the minority spin, which add in squares. In these sums the two spins have 0.33 and 0.07 states per eV and atom, with root-mean-square velocities of 2.47 and 4.25 × 10⁵ m/s. With one relaxation time, the current's spin polarisation is 21%, in favour of the majority spin.", "The remaining notes are on the crystal's structure and ground state.", "The magnetic order is undecided, since the lowest states are too close to rank with confidence.", "Spin–orbit coupling takes the ground state's density of states at the Fermi level from 0.43 to 0.91 per eV per atom. So large a change may come from a sharp peak, and is then unreliable."]}, "run_times": {"this_property": ["r²SCAN single point with band energies, 34 runs (12 atoms, 360 k-points, spin-polarised): from 33 s (bands at 54 k-points) to 1.8 min (bands at 393 k-points) on 16 vCPUs (AMD EPYC), summing to 44 min.", "BoltzTraP2, band interpolation and Boltzmann transport, 5 runs (12 atoms, 38 bands): from 11 s (54 irreducible k-points) to 46 s (2,293 irreducible k-points) on 4 vCPUs, summing to 1.9 min.", "BoltzTraP2, band interpolation and Boltzmann transport (12 atoms, 38 bands, 6,673 irreducible k-points): 3.3 min on 32 vCPUs (AMD EPYC).", "Together these used 14 vCPU-hours."]}}